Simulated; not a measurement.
{"formula": "Li4Pu3S8", "space_group": "R-3m", "property": "magnetic ground state among collinear orders", "method": {"name": "r²SCAN", "program": "dft", "known_error": "On compounds of Ce, Yb and the actinides in our tests, it told rightly whether a magnet has a net moment or is an antiferromagnet in 29 of 41, and gave moments to 30 of 43 that have no magnetic order."}, "notes": ["The moments are spins alone, and a site's is that within a sphere whose radius is about 0.4 of its atom's shortest bond.", "A label such as S1 counts that element's sites, in the structure's order.", "A partly filled 5f shell has several states in r²SCAN, and a calculation can end in one that is up to 0.1 eV per atom above the lowest, with another gap and another ranking of the magnetic orders.", "The moments on plutonium are the spins alone, without the orbital moment, which opposes the spin and is usually as large or larger. The real moments on plutonium, and their order, may be quite different, or they may vanish. With five 5f electrons plutonium's real moment is about 1 μB at most, and with six it is zero, so a larger spin here doesn't mean a larger real moment.", "r²SCAN puts the filled 5f levels of plutonium too high and the empty ones too low, so the real gap may be much wider than r²SCAN's."], "caution": "Some of these results are doubtful; see the notes after them.", "values": {"magnetic_order": "ferromagnetic", "kind_of_order_is_decided_in_this_method": false, "net_moment_μB_per_formula_unit": 12.0, "magnetisation_T": 0.41, "site_moments_μB": {"Pu": 4.03, "S1": -0.09, "S2": -0.11}, "list_of_orders": [{"order": "spins opposed in none of the Pu–Pu pairs at 3.93 Å and all at 6.83 Å", "energy_meV_per_magnetic_atom": -0.2}, {"order": "parallel spins", "energy_meV_per_magnetic_atom": 0}, {"order": "spins opposed in 1/3 of the Pu–Pu pairs at 3.93 Å and 1/6 at 6.83 Å", "energy_meV_per_magnetic_atom": 23}, {"order": "spins opposed in 1/3 of the Pu–Pu pairs at 3.93 Å and 1/3 at 6.83 Å", "energy_meV_per_magnetic_atom": 23}]}, "structure": {"cell": {"a": 7.857, "c": 19.331}, "sites": [["Li", "3a", 0, 0, 0], ["Li", "3b", 0, 0, 0.5], ["Li", "6c", 0, 0, 0.3649], ["Pu", "9d", 0.5, 0, 0.5], ["S", "6c", 0, 0, 0.242], ["S", "18h", 0.164, 0.836, 0.0907]], "relaxed_in": "r²SCAN", "starting_structure": "a calculated one from the Alexandria database"}, "ground_state": {"method": "r²SCAN", "program": "dft", "energy_above_hull_meV_per_atom": null}, "notes_on_the_results": {"notes": ["By their coarse meshes of k-points, the list's energies can be several meV off.", "The magnetic order is undecided, since the lowest states are too close to rank with confidence. One of them has opposed spins and no net moment, and the values are for another.", "No state is clearly lower than this one, of those found from eight collinear starts. The list's distances and energies, per Pu, are from rougher runs with fewer k-points, on the structure relaxed from parallel spins. With the full k-points, and relaxed only where that promised a gain, the best other state lies 0.2 meV per Pu lower. That is so slight that parallel spins are shown by convention. The list leaves out further states.", "An order of the f orbitals shifts atoms by up to 0.02 Å, which is averaged out in the structure that is given.", "The f electrons can settle in several states here, and a plain start needn't reach the lowest. So after a first relaxation and search of the magnetic orders, the DFT code searched for it, on coarse settings and with no symmetry imposed. The r²SCAN structure and order were then found again, starting from that search's orbitals, which have less symmetry than the structure that is given, as the final ones may. A lower state may still exist, as in a larger cell. The starts and orders that this record tells of are the second search's. Each search of the orbitals was also tried with a negligible U, of 10⁻⁶ eV, which can change where it ends. The crystal isn't compared with competing phases, since their orbitals weren't searched in that way. The ground state wasn't run with spin–orbit coupling."]}}